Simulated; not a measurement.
{"formula": "SrLaMgNbO6", "space_group": "I-4", "property": "Pockels effect", "method": {"name": "r²SCAN perturbation theory for χ⁽²⁾, the Raman tensors, the Born charges and the vibrations at Γ, in a clamped cell at 0 K and at low optical frequency", "program": "The DFT code, with our own scripts for combining those by Veithen, Gonze and Ghosez's formula", "known_error": "In our tests of χ⁽²⁾, from which the electrons' part follows, on 17 crystals with gaps over 1.5 eV in r²SCAN, a main entry was typically 15% from the one measured with infrared light and at worst 3 times it, in NaNO₂, and small entries were far rougher."}, "notes": ["The electrons' response keeps r²SCAN's own gap, which is about 4.1 eV on its k-mesh, though a mesh can miss the band edges. The electrons' part of r doesn't rest on the vibrations, and is given for its own best directions.", "The remaining notes are on the crystal's structure and ground state.", "In a wide-gap oxide of Ti, V, Nb, Ta, Mo or W, the gap in r²SCAN is typically 0 to 15% below the measured edge of absorption, by our tests."], "structure": {"cell": {"a": 5.595, "c": 8.054}, "sites": [["Sr", "2a", 0, 0, 0], ["La", "2b", 0, 0, 0.5], ["Mg", "2c", 0, 0.5, 0.25], ["Nb", "2d", 0, 0.5, 0.75], ["O", "4f", 0, 0.5, 0.5041], ["O", "8g", 0.1883, 0.1996, 0.7405]], "relaxed_in": "r²SCAN", "starting_structure": "a calculated one from the Alexandria database"}, "values": {"largest_r_pm_per_V": null, "largest_n3r_pm_per_V": null, "largest_n3r_over_the_permittivity_along_the_field_pm_per_V": null, "largest_electrons_part_pm_per_V": 0.78, "refractive_indices_for_light_polarised": {"across c": 2.083, "along c": 2.126}}, "ground_state": {"method": "r²SCAN", "program": "dft", "energy_above_hull_meV_per_atom": 1, "magnetic_order": "none"}, "notes_on_the_results": {"notes": ["No r is given. A vibration at Γ is imaginary, at 85i cm⁻¹, so in r²SCAN the crystal would distort, unless zero-point motion or heat holds it. The ions' response is given only at a minimum. That vibration's kinetic energy is 85% O and 12% La."]}, "run_times": {"this_property": ["r²SCAN DFPT Raman tensors and χ⁽²⁾ with their ground state (10 atoms, 3×3×3 k-mesh, 4×4×4 k-mesh for the density and further k-points of its own for the field's response): 44 s on 16 vCPUs (AMD EPYC).", "r²SCAN DFPT Γ-point phonons, permittivity and Born charges with their ground state (10 atoms, 4×4×4 k-mesh, further k-points of its own for the field's response): 21 s on 16 vCPUs (AMD EPYC).", "Together these used 17 vCPU-minutes."]}}